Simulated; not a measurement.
{"formula": "Y2Ge2O7", "space_group": "P-1", "property": "band gap", "method": {"name": "HSE06, without phonons or spin–orbit coupling, but for the values that name the coupling", "program": "dft", "known_error": "In our tests on crystals other than halides to which it gave 4 to 6 eV, HSE06 missed 14 measured band gaps by 0.4 eV on average, nearly always too narrow, and 28 edges of absorption by as much, either way."}, "notes": ["Coordinates of k are in the reciprocal axes of the conventional cell."], "structure": {"cell": {"a": 6.802, "b": 6.848, "c": 12.171, "alpha": 94.57, "beta": 90.49, "gamma": 92.72}, "sites": [["Y", "2i", 0.0434, 0.1449, 0.3592], ["Y", "2i", 0.1892, 0.6722, 0.8841], ["Y", "2i", 0.261, 0.3438, 0.6303], ["Y", "2i", 0.3157, 0.0396, 0.1128], ["Ge", "2i", 0.1572, 0.1569, 0.8857], ["Ge", "2i", 0.2513, 0.6418, 0.4084], ["Ge", "2i", 0.306, 0.514, 0.1657], ["Ge", "2i", 0.4222, 0.8426, 0.6303], ["O", "2i", 0.0112, 0.0013, 0.1911], ["O", "2i", 0.0627, 0.8042, 0.4161], ["O", "2i", 0.0862, 0.2246, 0.0197], ["O", "2i", 0.0962, 0.4076, 0.225], ["O", "2i", 0.1798, 0.417, 0.456], ["O", "2i", 0.2287, 0.3564, 0.8156], ["O", "2i", 0.2511, 0.6771, 0.6871], ["O", "2i", 0.2587, 0.0257, 0.6164], ["O", "2i", 0.2703, 0.6974, 0.0775], ["O", "2i", 0.3437, 0.9928, 0.9145], ["O", "2i", 0.3582, 0.0888, 0.3039], ["O", "2i", 0.4118, 0.6325, 0.2941], ["O", "2i", 0.4595, 0.7294, 0.4956], ["O", "2i", 0.4694, 0.3389, 0.1204]], "relaxed_in": "r²SCAN", "starting_structure": "a calculated one from the Alexandria database"}, "values": {"band_gap_eV": 5.37, "gap_type": "indirect", "valence_top_at": "zone-boundary point k = (0.5, −0.5, 0.5)", "conduction_bottom_at": "Γ", "least_direct_gap_eV": 5.52, "least_direct_gap_at": "Γ", "band_gap_with_spin_orbit_eV": 5.37}, "ground_state": {"method": "r²SCAN", "program": "dft", "energy_above_hull_meV_per_atom": 30, "band_gap_eV": 4.26, "magnetic_order": "none"}, "notes_on_the_results": {"notes": ["Spin–orbit coupling doesn't change the gap in r²SCAN on this structure, and so is taken not to change HSE06's.", "The remaining notes are on the crystal's structure and ground state.", "The crystal lies 30 meV per atom above another structure of this formula, one from the Materials Project in space group Fd-3m.", "Another structure of this formula, a measured one (COD 2016209) in space group P4_32_12, lies 22 meV per atom below the crystal."]}, "run_times": {"this_property": ["HSE06 single point with band energies (44 atoms, 12 k-points, bands at 6 k-points): 51 s on 16 vCPUs (AMD EPYC).", "r²SCAN+SOC single point with band energies (44 atoms, 18 k-points, with a search for the band edges over many further k-points): 41 s on 16 vCPUs (AMD EPYC).", "Together these used 25 vCPU-minutes.", "Of these, the runs added for a study of the band edges with spin–orbit coupling (methods run: r²SCAN+SOC) used 11 vCPU-minutes.", "A calculation may also rest on runs that weren't added for it."]}}